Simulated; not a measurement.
{"formula": "RbIn5S8", "space_group": "C2/m", "property": "point defect", "of": {"defect": "S vacancy", "site": ["S", "4i", 0.3345, 0, 0.0209]}, "method": {"name": "r²SCAN supercell at one k-point, searched from several starting structures in PBEsol, corrected for its size, and set against HSE06's band edges", "program": "VASP 6.6.1, with our DFT code for the band edges and the permittivity, and pydefect 0.10.1 for the correction", "known_error": "Seven anion vacancies' levels were 0.6 eV from measured ones on average; formation energies were 0.5 eV off for Schottky and Frenkel pairs, nearly all in halides, and a like calculation of neutral oxygen vacancies was 0.8 eV off."}, "notes": ["The remaining notes are on the crystal's structure and ground state.", "The gap in r²SCAN is typically 20 to 30% too narrow, by our tests."], "caution": "Some of these results are doubtful; see the notes after them.", "structure": {"cell": {"a": 19.122, "b": 3.883, "c": 9.346, "beta": 103.11}, "sites": [["Rb", "2a", 0, 0, 0], ["In", "2d", 0, 0.5, 0.5], ["In", "4i", 0.1484, 0, 0.4224], ["In", "4i", 0.2111, 0, 0.8389], ["S", "4i", 0.0837, 0, 0.6313], ["S", "4i", 0.2634, 0, 0.3469], ["S", "4i", 0.3345, 0, 0.0209], ["S", "4i", 0.4264, 0, 0.705]], "relaxed_in": "r²SCAN", "starting_structure": "a calculated one from the Materials Project"}, "values": {"host_band_gap_eV": 2.33, "stable_charges": null, "transition_levels": [{"charges": "+2/+1", "above_valence_band_eV": null, "below_conduction_band_eV": null}, {"charges": "+1/0", "above_valence_band_eV": null, "below_conduction_band_eV": null}], "formation_energy_with_fermi_level_at_valence_band_top_eV": {"+2": -2.25, "+1": null, "0": 1.6}, "formation_energy_with_fermi_level_in_mid_gap_eV": null, "growth_for_these_energies": {"favours_the_defect": "most", "chemical_potentials_from_elements_at_0_K_eV": {"S": -0.95}, "in_equilibrium_with": ["solid RbIn₃S₅ from the Materials Project", "solid RbIn₇S₉ from OQMD"]}, "opposite_growth": {"chemical_potentials_from_elements_at_0_K_eV": {"S": 0.0}, "in_equilibrium_with": ["elemental S"], "adds_to_formation_energy_eV": 0.95}, "unpaired_electrons": {"+2": 0, "+1": 1, "0": 0}}, "ground_state": {"method": "r²SCAN", "program": "our DFT code", "energy_above_hull_meV_per_atom": 0, "magnetic_order": "none"}, "notes_on_the_results": {"notes": ["Charges from +2 to 0 were calculated, in a supercell of 56 atoms whose images lie 11.2 Å apart. There, at one mean-value k-point, away from Γ, VASP relaxed nine defect structures with PBEsol, and then, with r²SCAN, the best at each charge that the defect held. A relaxation stops, often at its first step in the second functional, once it is predicted to gain under 4 meV more in the first or 8 meV in the second, and that gain is counted. One that runs out of steps may have up to 50 meV left. The size correction (after Kumagai and Oba) uses a static permittivity of 16 to 29 by axis. Of three sites it is on the one that is lowest at a charge of +2, by 0.19 and 0.25 eV in PBEsol. Its other charges were started only there, and on another site its levels may differ. Of the four sites that S has, only three were calculated.", "Aligned by the mean electrostatic potential, HSE06's valence-band top lies 0.36 eV below r²SCAN's, and its conduction-band bottom 0.05 eV above r²SCAN's, whose gap is 1.93 eV with the supercell's settings. Unless it is said below, a deep level stays put while those edges move, so its depth changes by that edge's shift.", "At a charge of +2, its 3 nearest In (at first 2.59 Å away) move about 0.4 Å outwards. At a charge of 0, its 3 nearest In (at first 2.59 Å away) move by up to 0.4 Å outwards and 0.9 Å inwards. At a charge of +1 the defect has the localised electron. 40% of its orbital is on one In, with 42% in all on four S nearby. The In's 5 bonds to S, of 2.53 to 2.64 Å, lengthen by between 0.11 and 0.20 Å. The In moves 0.39 Å relative to those neighbours.", "The following capture's numbers are only for information, and aren't settled, since the energy of one of its two charges isn't. At a charge of +1 the defect can capture a hole from the valence-band top, which frees 1.88 eV. The atoms then move, by 5.4 amu^½ Å in mass-weighted distance, and give 0.93 eV to phonons, so the emission peaks at 0.95 eV. Of that relaxation, 0.20 eV is the correction for the cell's size, mostly for the ions' polarisation beyond it. The motion and its forces are only those within the cell. By the forces that set off that motion, the phonons' mean energy is 22 meV, and so the Huang–Rhys factor is 41. That makes the band 0.34 eV wide at half its height in the cold, and 0.53 eV at 300 K. The two states' parabolas cross 0.25 eV up, which is the classical barrier to capture without light. Any error in HSE06's gap passes into these energies.", "No run was made at a negative charge, since the search stops where PBEsol shows no level of the defect's own for more electrons, so such a state isn't ruled out.", "At a charge of +1 the electron is loosely trapped. In our tests such ones came out up to 1.1 eV deeper than in HSE06, so that charge's energy and levels aren't settled. That charge may be the lowest in mid-gap, so the energy there isn't settled. A separate search, for the crystal's doping limits, found this defect lower, with a formation energy at the valence-band top of 3.74 eV at a charge of −1, though perhaps on another site. So a stable charge or a level may be missing or wrong here.", "These numbers aren't settled, and are only for information. The charges that came out stable are +2, +1 and 0. With the Fermi level at the valence-band top, the formation energy came out at −0.37 eV at a charge of +1. A localised carrier's energy is from an orbital of the distorted cell without it, and moves with its band edge from r²SCAN to HSE06. Counted from the valence-band top, the runs put the level (+2/+1) at 1.88 eV and the level (+1/0) at 1.97 eV. In mid-gap the formation energy came out at 0.08 eV.", "With the Fermi level less than 1.13 eV above the valence-band top its energy is below zero, so it would form until it had pushed the Fermi level back."]}, "run_times": {"this_property": ["Our DFT code, r²SCAN single point (14 atoms, 24 k-points): 11 s on 4 vCPUs (Intel Xeon).", "Our DFT code, HSE06 single point with band energies (14 atoms, 36 k-points, bands at 3 k-points): 2.3 min on 16 vCPUs (Intel Xeon).", "Our DFT code, r²SCAN single point with band energies (14 atoms, 60 k-points, bands at 4 k-points): 16 s on 4 vCPUs (Intel Xeon).", "Our DFT code, r²SCAN DFPT Γ-point phonons, permittivity and Born charges with their ground state (14 atoms, 60 k-points, further k-points of its own for the field's response): 54 s on 16 vCPUs (AMD EPYC).", "Our DFT code, r²SCAN DFPT Γ-point phonons with their ground state (14 atoms, 192 k-points): 65 s on 16 vCPUs (AMD EPYC).", "pydefect, finite-size charge corrections, 14 runs: 2 to 3 s each on 4 vCPUs, summing to 34 s.", "Its runs, timed or not, include those on the perfect crystal, and any on an element, but not those behind its hull of competing phases."]}}